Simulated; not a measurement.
{"formula": "Ag2Mg2TeO6", "space_group": "C2/m", "property": "infrared spectrum", "method": {"name": "r²SCAN, from the harmonic vibrations at Γ and the Born charges", "program": "dft", "known_error": "In our tests of r²SCAN on 200 measured infrared and Raman lines of 41 crystals, half of the frequencies were within 1.6% and nine in ten within 7%, soft ones worst, but no intensity was compared with a measurement."}, "notes": ["By symmetry, the optical modes are 7Ag + 8Bg, seen in Raman spectra alone; and 6Au + 9Bu, seen in infrared spectra alone.", "Only a few kinds of bond are examined in naming a mode's motion, so it may also stretch others.", "The lines are at their harmonic, transverse frequencies. Stability away from Γ wasn't calculated. Intensities are areas, averaged over directions and for a mole of the formula as it's written. A relative one has the largest as 100, and is null where symmetry forbids the line. Brackets give the direction of the field that is absorbed. Only the main shares of the kinetic energy are given.", "The values leave out spin–orbit coupling.", "The remaining notes are on the crystal's structure and ground state.", "r²SCAN puts Cu's and Ag's filled d levels too high, so such a compound's gap is typically 0.8 to 1.5 eV too narrow, and can close."], "caution": "Some of these results are doubtful; see the notes after them.", "structure": {"cell": {"a": 5.293, "b": 9.196, "c": 6.321, "beta": 99.27}, "sites": [["Ag", "4g", 0, 0.1628, 0], ["Mg", "4h", 0, 0.3368, 0.5], ["Te", "2c", 0, 0, 0.5], ["O", "4i", 0.3354, 0, 0.6591], ["O", "8j", 0.1211, 0.1581, 0.3338]], "relaxed_in": "r²SCAN", "starting_structure": "a calculated one from the Alexandria database"}, "values": {"infrared_active_lines": 15, "strongest_line_cm-1": 629, "its_intensity_km_per_mol": 1327, "total_intensity_km_per_mol": 5327, "highest_polar_longitudinal_frequency_cm-1": 736, "lines": [{"frequency_cm-1": 67, "symmetry": "Bg", "relative_intensity": null, "raman_active": true, "kinetic_energy": "Ag 99%"}, {"frequency_cm-1": 67, "symmetry": "Bu (⊥ b)", "relative_intensity": 0, "raman_active": false, "kinetic_energy": "Ag 55%, Te 22%"}, {"frequency_cm-1": 77, "symmetry": "Au (∥ b)", "relative_intensity": 0, "raman_active": false, "kinetic_energy": "Ag 56%, Te 21%"}, {"frequency_cm-1": 91, "symmetry": "Ag", "relative_intensity": null, "raman_active": true, "kinetic_energy": "Ag 100%"}, {"frequency_cm-1": 150, "symmetry": "Bg", "relative_intensity": null, "raman_active": true, "kinetic_energy": "Ag 87%"}, {"frequency_cm-1": 191, "symmetry": "Bu (⊥ b)", "relative_intensity": 0, "raman_active": false, "kinetic_energy": "Te 50%, Mg 40%"}, {"frequency_cm-1": 196, "symmetry": "Bg", "relative_intensity": null, "raman_active": true, "kinetic_energy": "Mg 82%, O 17%"}, {"frequency_cm-1": 234, "symmetry": "Bu (⊥ b)", "relative_intensity": 4, "raman_active": false, "kinetic_energy": "Ag 36%, O 33%, Mg 23%"}, {"frequency_cm-1": 306, "symmetry": "Ag", "relative_intensity": null, "raman_active": true, "kinetic_energy": "O 98%"}, {"frequency_cm-1": 328, "symmetry": "Bg", "relative_intensity": null, "raman_active": true, "kinetic_energy": "O 85%"}, {"frequency_cm-1": 353, "symmetry": "Au (∥ b)", "relative_intensity": 0, "raman_active": false, "kinetic_energy": "Mg 49%, Te 32%, O 19%"}, {"frequency_cm-1": 355, "symmetry": "Bu (⊥ b)", "relative_intensity": 1, "raman_active": false, "kinetic_energy": "O 80%"}, {"frequency_cm-1": 360, "symmetry": "Bg", "relative_intensity": null, "raman_active": true, "kinetic_energy": "O 78%, Mg 18%"}, {"frequency_cm-1": 369, "symmetry": "Bu (⊥ b)", "relative_intensity": 19, "raman_active": false, "kinetic_energy": "Mg 72%, Te 19%"}, {"frequency_cm-1": 392, "symmetry": "Ag", "relative_intensity": null, "raman_active": true, "kinetic_energy": "Mg 85%, O 15%"}, {"frequency_cm-1": 394, "symmetry": "Bg", "relative_intensity": null, "raman_active": true, "kinetic_energy": "Mg 83%"}, {"frequency_cm-1": 403, "symmetry": "Au (∥ b)", "relative_intensity": 42, "raman_active": false, "kinetic_energy": "O 73%, Mg 27%"}, {"frequency_cm-1": 418, "symmetry": "Au (∥ b)", "relative_intensity": 9, "raman_active": false, "kinetic_energy": "O 97%"}, {"frequency_cm-1": 433, "symmetry": "Bu (⊥ b)", "relative_intensity": 86, "raman_active": false, "kinetic_energy": "O 64%, Mg 19%, Te 15%"}, {"frequency_cm-1": 441, "symmetry": "Au (∥ b)", "relative_intensity": 75, "raman_active": false, "kinetic_energy": "O 81%"}, {"frequency_cm-1": 474, "symmetry": "Ag", "relative_intensity": null, "raman_active": true, "kinetic_energy": "O 88%"}, {"frequency_cm-1": 495, "symmetry": "Bu (⊥ b)", "relative_intensity": 20, "raman_active": false, "kinetic_energy": "O 87%"}, {"frequency_cm-1": 529, "symmetry": "Bg", "relative_intensity": null, "raman_active": true, "kinetic_energy": "O 99%"}, {"frequency_cm-1": 534, "symmetry": "Ag", "relative_intensity": null, "raman_active": true, "kinetic_energy": "O 100%"}, {"frequency_cm-1": 595, "symmetry": "Bg", "relative_intensity": null, "raman_active": true, "kinetic_energy": "O 95%"}, {"frequency_cm-1": 621, "symmetry": "Au (∥ b)", "relative_intensity": 15, "raman_active": false, "kinetic_energy": "O 96%", "motion": "stretches Te–O"}, {"frequency_cm-1": 622, "symmetry": "Ag", "relative_intensity": null, "raman_active": true, "kinetic_energy": "O 99%", "motion": "stretches Te–O"}, {"frequency_cm-1": 629, "symmetry": "Bu (⊥ b)", "relative_intensity": 100, "raman_active": false, "kinetic_energy": "O 85%", "motion": "stretches Te–O"}, {"frequency_cm-1": 684, "symmetry": "Bu (⊥ b)", "relative_intensity": 27, "raman_active": false, "kinetic_energy": "O 86%", "motion": "stretches Te–O"}, {"frequency_cm-1": 685, "symmetry": "Ag", "relative_intensity": null, "raman_active": true, "kinetic_energy": "O 100%", "motion": "stretches Te–O"}]}, "ground_state": {"method": "r²SCAN", "program": "dft", "energy_above_hull_meV_per_atom": 17, "magnetic_order": "none"}, "notes_on_the_results": {"notes": ["The second strongest line, at 433 cm⁻¹, is 86% as strong as the strongest, so a small error could make them change places.", "The Born charges, as means over directions and each element's atoms, are 1.06 for Ag, 2.01 for Mg, 4.65 for Te and −1.80 for O. A line's dipole needn't follow from the mean Born charges, since their principal values run from 0.65 to 1.83 for Ag, from 1.45 to 2.37 for Mg and from −2.41 to −1.37 for O."]}, "run_times": {"this_property": ["r²SCAN DFPT Γ-point phonons, permittivity and Born charges with their ground state (11 atoms, 100 k-points, further k-points of its own for the field's response): 41 s on 16 vCPUs (AMD EPYC)."]}}